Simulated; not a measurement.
{"material": "Au(111) on LiGaO₂(100) (β-NaFeO₂ structure)", "family": "metal films on oxides and halides", "design": {"metal": "Au(111)", "substrate": "LiGaO2(100)"}, "interface": "Au(111) on LiGaO₂(100) (β-NaFeO₂ structure)", "metal_structure": "fcc", "model": "A clean film on a clean face, at 0 K. It is strained to a common cell with at least six of its atoms to a layer, and never to a smaller one or a multiple of that, even where the two lattices match, so it usually meets the face at many different sites. The work of adhesion is the work to part them, or twice the metal's surface energy if that is less. The contact angle follows from it by the Young–Dupré equation.", "method": "r²SCAN+rVV10 with PAW, in the DFT code. The learned potential PET-MAD searched for the face's reconstruction and the film's placing, and DFT relaxed the lowest that it found, with the ceramic's lower half held and the film's outer layers rigid. There is no dipole correction. The search had left different reconstructions on the slab's top and its underside, and the film was laid on each. The first is the top's, and the second is the underside's, copied to the top. The work is counted from the more stable interface, which is the second, to the lower of the two bare slabs and of the two free films. The structures, the distances and the work before the sides relax are that interface's. The ceramic's surface energy is that of a slab with the lower of those two reconstructions on both sides, by r²SCAN+rVV10, with its own PAW datasets and a smooth cutoff centred on 540 eV. Each material's crystal, the ceramic's surface energy and the metal's were calculated once beforehand, and aren't among this design's timed runs. The crystals are from the DFT code, and a surface energy whose method isn't given above is from the DFT code.", "check_against_measurements": {"summary": "The work of adhesion was compared with published wetting, mostly read at second hand (Harding 1970, Ogino 1973, Li 1992, Gladkikh 2015, and others). Nearly all is of liquid drops, whose works were divided by 0.78, the median ratio of the liquids' measured tensions to the calculated surface energies. On 46 pairs, changes were 0.73 J/m² off, against 0.84 for predicting none, but changes of substrate alone were no better than predicting none, and Fe, Co and Ni on silica came out about 1 J/m² too low. So the least change is supported only for a change of metal. A single contact angle, fitted to all pairs, does better, at 0.60. Pairs that reacted in the laboratory were left out, though some are allowed here, such as Ti on MgO. The angle was not scored, and the height and the barrier are unchecked. Three pairs that were found later, on Y₂O₃ and BaTiO₃, were missed by 0.4 to 0.6 J/m², and leave those figures nearly as they are. Only 16 of the listed crystals were compared, so the rest are unchecked, as are films of Sb, Bi and compounds.", "properties": {"work of adhesion": {"bar": "missed, with an error in a change of 0.73 J/m² where at most 0.45 was allowed, and 73% of signs right where 80% were needed", "least_change_taken_as_resolved": "0.8 J/m²"}}, "failed": {"a work of adhesion's change between two substrates": "an error in a change of 0.68 J/m², against a bar of 0.45 and 0.60 for predicting no change"}}, "caution": "Some of these results are doubtful; see the notes after them.", "work_of_adhesion_J_per_m2": 0.65, "work_to_part_J_per_m2": 0.65, "work_to_part_before_sides_relax_J_per_m2": 0.67, "work_to_part_by_PET_MAD_J_per_m2": 0.25, "given_back_as_sides_relax_J_per_m2": {"film": 0.01, "ceramic": 0.02}, "contact_angle_degrees": 118, "metal_surface_energy_J_per_m2": 1.22, "ceramic_surface_energy_mean_of_both_faces_J_per_m2": 0.98, "first_layer_above_highest_ceramic_atom_angstrom": 2.57, "first_layer_to_nearest_ceramic_atom": {"Au–O": {"least_angstrom": 2.58, "mean_angstrom": 3.09, "film_atoms": 13, "film_atoms_near_the_least": 5, "near_means_within_angstrom": 0.35}, "Au–Ga": {"least_angstrom": 3.57, "mean_angstrom": 3.76, "film_atoms": 13, "film_atoms_near_the_least": 11, "near_means_within_angstrom": 0.35}, "Au–Li": {"least_angstrom": 2.9, "mean_angstrom": 3.08, "film_atoms": 13, "film_atoms_near_the_least": 10, "near_means_within_angstrom": 0.35}}, "in_the_top_angstrom_of_a_cell_of_the_bare_face": "4 O, 2 Li and 2 Ga, for the reconstruction under the film", "area_angstrom2": 94.7, "film_principal_strains": [0.0692, -0.064], "angle_as_laid_between_film_shortest_in_plane_bond_and_face_shortest_repeat_degrees": 28.6, "k_mesh": [5, 2, 1], "electron_barrier_with_HSE06_edges_eV": 1.67, "ceramic_HSE06_gap_on_its_mesh_eV": 5.14, "barrier_range_over_the_middle_atoms_eV": 1.61, "barrier_definition": "The bulk's HSE06 conduction edge, lined up on the electrostatic potential at the slab's middle atoms, less the slab's r²SCAN+rVV10 Fermi level. The range is the span of those atoms' line-ups. That span is between single sites of a thin, relaxed slab, and isn't the mean's error. In 173 test designs the innermost atoms alone moved the mean by at most about 0.25 eV.", "crystals": ["LiGaO₂ is indexed in Pna21, with a = 5.373 Å, b = 6.331 Å, c = 4.986 Å, as DFT relaxed it. It started from the Crystallography Open Database's entry 1526802, which PET-MAD relaxed first."], "structure_relaxed_by_PET_MAD": {"cell_angstrom": [[0.0, 4.986, 0.0], [-18.994, 0.0, 0.0], [0.0, 0.0, 29.654]], "elements": ["O", "O", "O", "Ga", "Ga", "Ga", "Li", "Li", "Li", "O", "O", "O", "O", "O", "O", "Li", "Li", "Li", "Ga", "Ga", "Ga", "O", "O", "O", "O", "O", "O", "Ga", "Ga", "Ga", "Li", "Li", "Li", "O", "O", "O", "O", "O", "O", "Li", "Li", "Li", "Ga", "Ga", "Ga", "O", "O", "O", "O", "O", "O", "Ga", "Ga", "Ga", "Li", "Li", "Li", "O", "O", "O", "O", "O", "O", "Li", "Li", "Li", "Ga", "Ga", "Ga", "O", "O", "O", "O", "O", "O", "Ga", "Ga", "Ga", "Li", "Li", "Li", "O", "O", "O", "O", "O", "O", "Li", "Li", "Li", "Ga", "Ga", "Ga", "O", "O", "O", "Au", "Au", "Au", "Au", "Au", "Au", "Au", "Au", "Au", "Au", "Au", "Au", "Au", "Au", "Au", "Au", "Au", "Au", "Au", "Au", "Au", "Au", "Au", "Au", "Au", "Au", "Au", "Au", "Au", "Au", "Au", "Au", "Au", "Au", "Au", "Au", "Au", "Au", "Au", "Au", "Au", "Au", "Au", "Au", "Au", "Au", "Au", "Au", "Au", "Au", "Au", "Au"], "positions_angstrom": [[-2.401, 0.642, 5.5], [-8.732, 0.642, 5.5], [-15.063, 0.642, 5.5], [-3.971, 0.051, 6.17], [-10.302, 0.051, 6.17], [-16.633, 0.051, 6.17], [-18.28, 2.515, 5.519], [-5.618, 2.515, 5.519], [-11.949, 2.515, 5.519], [-5.557, 0.669, 5.578], [-11.889, 0.669, 5.578], [-18.22, 0.669, 5.578], [-0.811, 3.185, 6.207], [-7.142, 3.185, 6.207], [-13.473, 3.185, 6.207], [-2.34, 2.503, 5.521], [-8.672, 2.503, 5.521], [-15.003, 2.503, 5.521], [-0.82, 4.982, 6.258], [-7.151, 4.982, 6.258], [-13.483, 4.982, 6.258], [-3.992, 3.185, 6.326], [-10.323, 3.185, 6.326], [-16.655, 3.185, 6.326], [-0.87, 0.578, 8.069], [-7.202, 0.578, 8.069], [-13.533, 0.578, 8.069], [-3.97, 2.577, 8.057], [-10.301, 2.577, 8.057], [-16.633, 2.577, 8.057], [-0.788, 2.545, 7.984], [-7.119, 2.545, 7.984], [-13.45, 2.545, 7.984], [-3.9, 0.679, 8.064], [-10.231, 0.679, 8.064], [-16.563, 0.679, 8.064], [-2.444, 3.165, 8.901], [-8.775, 3.165, 8.901], [-15.106, 3.165, 8.901], [-5.544, 0.05, 8.96], [-11.876, 0.05, 8.96], [-18.207, 0.05, 8.96], [-2.368, 0.029, 8.968], [-8.699, 0.029, 8.968], [-15.03, 0.029, 8.968], [-5.466, 3.073, 9.004], [-11.798, 3.073, 9.004], [-18.129, 3.073, 9.004], [-2.347, 0.572, 10.729], [-8.68, 0.57, 10.73], [-15.001, 0.567, 10.73], [-5.495, 2.522, 10.762], [-11.819, 2.513, 10.76], [-18.153, 2.519, 10.761], [-2.438, 2.551, 10.76], [-8.768, 2.547, 10.756], [-15.095, 2.546, 10.756], [-5.643, 0.674, 10.795], [-11.964, 0.666, 10.796], [-18.298, 0.671, 10.792], [-0.717, 3.169, 11.675], [-7.056, 3.17, 11.682], [-13.372, 3.161, 11.684], [-3.982, 0.055, 11.77], [-10.306, 0.04, 11.772], [-16.636, 0.042, 11.764], [-0.824, 0.084, 11.648], [-7.16, 0.085, 11.653], [-13.483, 0.076, 11.653], [-4.039, 3.076, 11.706], [-10.362, 3.062, 11.712], [-16.687, 3.065, 11.698], [-0.833, 0.699, 13.378], [-7.178, 0.7, 13.383], [-13.487, 0.682, 13.386], [-3.993, 2.492, 13.51], [-10.318, 2.466, 13.51], [-16.646, 2.472, 13.499], [-18.183, 0.035, 14.26], [-5.539, 0.053, 14.283], [-11.858, 0.024, 14.295], [-4.002, 0.697, 13.549], [-10.322, 0.671, 13.553], [-16.64, 0.676, 13.538], [-2.393, 3.176, 14.168], [-8.729, 3.155, 14.201], [-15.046, 3.148, 14.181], [-2.445, 0.059, 14.255], [-8.778, 0.048, 14.293], [-15.102, 0.037, 14.272], [-0.807, 2.543, 13.555], [-7.144, 2.543, 13.557], [-13.466, 2.526, 13.556], [-5.585, 3.149, 14.272], [-11.901, 3.11, 14.291], [-18.229, 3.13, 14.257], [-16.258, 4.687, 17.009], [-14.808, 7.37, 16.947], [-13.337, 5.074, 16.984], [-19.166, 4.289, 17.006], [-17.733, 6.968, 16.964], [-22.064, 3.881, 16.984], [-20.639, 6.559, 16.971], [-24.979, 3.492, 16.948], [-23.543, 6.162, 16.98], [-27.904, 8.117, 16.923], [-26.458, 5.794, 16.961], [-30.857, 7.751, 16.918], [-29.382, 5.44, 16.963], [-16.146, 6.374, 19.391], [-14.702, 4.061, 19.401], [-13.22, 6.766, 19.369], [-19.077, 5.979, 19.405], [-17.628, 3.669, 19.403], [-22.012, 5.581, 19.408], [-20.556, 8.263, 19.404], [-24.941, 5.191, 19.394], [-23.48, 7.877, 19.385], [-27.862, 4.817, 19.388], [-26.397, 7.504, 19.371], [-30.775, 4.444, 19.381], [-29.308, 7.136, 19.352], [-16.106, 8.025, 21.787], [-14.644, 5.723, 21.787], [-13.183, 3.422, 21.787], [-19.028, 7.641, 21.787], [-17.567, 5.34, 21.787], [-21.95, 7.258, 21.787], [-20.489, 4.956, 21.787], [-24.872, 6.874, 21.787], [-23.411, 4.573, 21.787], [-27.794, 6.49, 21.787], [-26.333, 4.189, 21.787], [-30.716, 6.107, 21.787], [-29.255, 3.806, 21.787], [-16.106, 4.701, 24.154], [-14.644, 7.386, 24.154], [-13.183, 5.084, 24.154], [-19.028, 4.317, 24.154], [-17.567, 7.002, 24.154], [-21.95, 3.934, 24.154], [-20.489, 6.618, 24.154], [-24.872, 3.55, 24.154], [-23.411, 6.235, 24.154], [-27.794, 8.153, 24.154], [-26.333, 5.851, 24.154], [-30.716, 7.769, 24.154], [-29.255, 5.468, 24.154]]}, "structure_relaxed_by_DFT": {"cell_angstrom": [[0.0, 4.986, 0.0], [-18.994, 0.0, 0.0], [0.0, 0.0, 29.654]], "elements": ["O", "O", "O", "Ga", "Ga", "Ga", "Li", "Li", "Li", "O", "O", "O", "O", "O", "O", "Li", "Li", "Li", "Ga", "Ga", "Ga", "O", "O", "O", "O", "O", "O", "Ga", "Ga", "Ga", "Li", "Li", "Li", "O", "O", "O", "O", "O", "O", "Li", "Li", "Li", "Ga", "Ga", "Ga", "O", "O", "O", "O", "O", "O", "Ga", "Ga", "Ga", "Li", "Li", "Li", "O", "O", "O", "O", "O", "O", "Li", "Li", "Li", "Ga", "Ga", "Ga", "O", "O", "O", "O", "O", "O", "Ga", "Ga", "Ga", "Li", "Li", "Li", "O", "O", "O", "O", "O", "O", "Li", "Li", "Li", "Ga", "Ga", "Ga", "O", "O", "O", "Au", "Au", "Au", "Au", "Au", "Au", "Au", "Au", "Au", "Au", "Au", "Au", "Au", "Au", "Au", "Au", "Au", "Au", "Au", "Au", "Au", "Au", "Au", "Au", "Au", "Au", "Au", "Au", "Au", "Au", "Au", "Au", "Au", "Au", "Au", "Au", "Au", "Au", "Au", "Au", "Au", "Au", "Au", "Au", "Au", "Au", "Au", "Au", "Au", "Au", "Au", "Au"], "positions_angstrom": [[-2.401, 0.642, 5.5], [-8.732, 0.642, 5.5], [-15.063, 0.642, 5.5], [-3.971, 0.051, 6.17], [-10.302, 0.051, 6.17], [-16.633, 0.051, 6.17], [-18.28, 2.515, 5.519], [-5.618, 2.515, 5.519], [-11.949, 2.515, 5.519], [-5.557, 0.669, 5.578], [-11.889, 0.669, 5.578], [-18.22, 0.669, 5.578], [-0.811, 3.185, 6.207], [-7.142, 3.185, 6.207], [-13.473, 3.185, 6.207], [-2.34, 2.503, 5.521], [-8.672, 2.503, 5.521], [-15.003, 2.503, 5.521], [-0.82, 4.982, 6.258], [-7.151, 4.982, 6.258], [-13.483, 4.982, 6.258], [-3.992, 3.185, 6.326], [-10.323, 3.185, 6.326], [-16.655, 3.185, 6.326], [-0.87, 0.578, 8.069], [-7.202, 0.578, 8.069], [-13.533, 0.578, 8.069], [-3.97, 2.577, 8.057], [-10.301, 2.577, 8.057], [-16.633, 2.577, 8.057], [-0.788, 2.545, 7.984], [-7.119, 2.545, 7.984], [-13.45, 2.545, 7.984], [-3.9, 0.679, 8.064], [-10.231, 0.679, 8.064], [-16.563, 0.679, 8.064], [-2.444, 3.165, 8.901], [-8.775, 3.165, 8.901], [-15.106, 3.165, 8.901], [-5.544, 0.05, 8.96], [-11.876, 0.05, 8.96], [-18.207, 0.05, 8.96], [-2.368, 0.029, 8.968], [-8.699, 0.029, 8.968], [-15.03, 0.029, 8.968], [-5.466, 3.073, 9.004], [-11.798, 3.073, 9.004], [-18.129, 3.073, 9.004], [-2.346, 0.581, 10.725], [-8.681, 0.577, 10.726], [-15.0, 0.574, 10.726], [-5.5, 2.522, 10.761], [-11.824, 2.509, 10.757], [-18.158, 2.519, 10.761], [-2.436, 2.558, 10.77], [-8.766, 2.551, 10.764], [-15.094, 2.546, 10.762], [-5.646, 0.675, 10.795], [-11.967, 0.663, 10.793], [-18.302, 0.672, 10.793], [-0.719, 3.177, 11.665], [-7.063, 3.174, 11.67], [-13.377, 3.162, 11.673], [-3.979, 0.062, 11.774], [-10.309, 0.042, 11.77], [-16.639, 0.044, 11.764], [-0.828, 0.088, 11.656], [-7.164, 0.086, 11.655], [-13.487, 0.073, 11.653], [-4.044, 3.086, 11.696], [-10.367, 3.066, 11.702], [-16.688, 3.069, 11.691], [-0.839, 0.71, 13.38], [-7.187, 0.707, 13.38], [-13.494, 0.683, 13.38], [-3.999, 2.513, 13.506], [-10.325, 2.474, 13.502], [-16.651, 2.478, 13.495], [-18.185, 0.049, 14.285], [-5.553, 0.073, 14.289], [-11.873, 0.032, 14.302], [-4.009, 0.717, 13.549], [-10.333, 0.679, 13.546], [-16.641, 0.682, 13.534], [-2.401, 3.21, 14.133], [-8.74, 3.174, 14.172], [-15.052, 3.154, 14.167], [-2.453, 0.09, 14.289], [-8.789, 0.061, 14.308], [-15.102, 0.046, 14.294], [-0.816, 2.554, 13.555], [-7.154, 2.548, 13.551], [-13.475, 2.524, 13.547], [-5.596, 3.174, 14.242], [-11.91, 3.121, 14.264], [-18.232, 3.14, 14.236], [-16.304, 4.739, 16.914], [-14.869, 7.411, 16.836], [-13.386, 5.124, 16.891], [-19.217, 4.328, 16.918], [-17.804, 6.998, 16.862], [-22.103, 3.913, 16.901], [-20.703, 6.582, 16.884], [-25.009, 3.531, 16.849], [-23.595, 6.184, 16.886], [-27.939, 8.157, 16.843], [-26.506, 5.824, 16.878], [-30.903, 7.798, 16.826], [-29.432, 5.478, 16.876], [-16.14, 6.39, 19.244], [-14.711, 4.065, 19.249], [-13.218, 6.78, 19.226], [-19.073, 5.988, 19.263], [-17.633, 3.673, 19.252], [-22.016, 5.586, 19.267], [-20.559, 8.266, 19.262], [-24.949, 5.194, 19.251], [-23.484, 7.882, 19.243], [-27.872, 4.823, 19.246], [-26.394, 7.516, 19.231], [-30.788, 4.449, 19.235], [-29.307, 7.15, 19.217], [-16.057, 8.015, 21.583], [-14.596, 5.714, 21.583], [-13.135, 3.412, 21.583], [-18.979, 7.631, 21.583], [-17.518, 5.33, 21.583], [-21.901, 7.248, 21.583], [-20.44, 4.946, 21.583], [-24.823, 6.864, 21.583], [-23.362, 4.563, 21.583], [-27.746, 6.481, 21.583], [-26.284, 4.179, 21.583], [-30.668, 6.097, 21.583], [-29.207, 3.796, 21.583], [-16.057, 4.691, 23.951], [-14.596, 7.376, 23.951], [-13.135, 5.074, 23.951], [-18.979, 4.307, 23.951], [-17.518, 6.992, 23.951], [-21.901, 3.924, 23.951], [-20.44, 6.608, 23.951], [-24.824, 3.54, 23.951], [-23.362, 6.225, 23.951], [-27.746, 8.143, 23.951], [-26.284, 5.841, 23.951], [-30.668, 7.759, 23.951], [-29.207, 5.458, 23.951]]}, "notes_on_the_results": {"warnings": ["The interface on the other reconstruction lies within 0.1 J/m² of this one, which is too near to tell which would form. It has a height of 2.23 Å. It has a barrier of 2.35 eV.", "The face's reconstructions come from short searches, so the film or the bare face may prefer yet another."]}, "run_times": ["search of a film's placings with PET-MAD (148 atoms): 88 s on 16 vCPUs (AMD EPYC).", "r²SCAN+rVV10 relaxation of a slab, 5 runs (52 to 148 atoms): 59 to 472 s each on 16 vCPUs (AMD EPYC, Intel Xeon).", "r²SCAN+rVV10 single point of a bare slab, 2 runs (96 atoms): 41 to 112 s each on 16 vCPUs (AMD EPYC, Intel Xeon).", "r²SCAN+rVV10 single point of a bare film in the DFT code, 2 runs (52 atoms): 64 to 147 s each on 16 vCPUs (AMD EPYC, Intel Xeon).", "r²SCAN+rVV10 single point of a joined cell, 2 runs (148 atoms): 132 to 163 s each on 16 vCPUs (AMD EPYC, Intel Xeon).", "r²SCAN+rVV10 single point of a crystal (16 atoms): 12 s on 16 vCPUs (Intel Xeon).", "HSE06 single point of a crystal (16 atoms): 16 s on 16 vCPUs (AMD EPYC).", "search of a film's placings with PET-MAD (148 atoms): 78 s on 16 vCPUs (AMD EPYC).", "r²SCAN+rVV10 relaxation of a joined cell (148 atoms): 430 s on 16 vCPUs (AMD EPYC).", "r²SCAN+rVV10 relaxation of a bare slab, 2 runs (96 atoms): 203 to 222 s each on 16 vCPUs (Intel Xeon).", "r²SCAN+rVV10 relaxation of a bare film in the DFT code, 2 runs (52 atoms): 191 to 452 s each on 16 vCPUs (Intel Xeon)."]}